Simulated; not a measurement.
{"formula": "LaNpO2Cl2", "space_group": "P4mm", "property": "magnetic ground state among collinear orders", "method": {"name": "r²SCAN+U (U = 1 eV on Np)", "program": "dft", "known_error": "Our tests don't give its error for the magnetic order of a compound of Np or Pu, and it can choose the wrong order, or give one to a crystal that really has none."}, "notes": ["The moments are spins alone, and a site's is that within a sphere whose radius is about 0.4 of its atom's shortest bond.", "The values with spin–orbit coupling rest on a further run, with no atom moved and the spins started along c. All the others leave it out. A small change in an actinide's spin doesn't show that the coupling matters little.", "The moments on neptunium are the spins alone, without the orbital moment, which opposes the spin and is usually as large or larger. The real moments on neptunium, and their order, may be quite different, or they may vanish.", "With spin–orbit coupling a gap in r²SCAN+U is usually too narrow, so it needn't be nearer the real one than the gap without."], "caution": "Some of these results are doubtful; see the notes after them.", "values": {"magnetic_order": "ferromagnetic", "kind_of_order_is_decided_in_this_method": false, "net_moment_μB_per_formula_unit": 4.0, "magnetisation_T": 0.41, "site_moments_μB": {"Np": 3.41}, "with_spin_orbit": {"sizes_of_spin_moments_μB": {"Np": 3.28}, "net_spin_moment_μB_per_formula_unit": 3.88}, "without_it_on_the_same_k_points": {"sizes_of_spin_moments_μB": {"Np": 3.41}, "net_spin_moment_μB_per_formula_unit": 4.0}, "list_of_orders": [{"order": "parallel spins", "energy_meV_per_magnetic_atom": 0}, {"order": "spins opposed in none of the Np–Np pairs at 4.08 Å, none at 5.77 Å and all at 6.92 Å", "energy_meV_per_magnetic_atom": 0.1}, {"order": "spins opposed in 1/4 of the Np–Np pairs at 4.08 Å, half at 5.77 Å and none at 6.92 Å", "energy_meV_per_magnetic_atom": 1.2}, {"order": "spins opposed in half of the Np–Np pairs at 4.08 Å, all at 5.77 Å and none at 6.92 Å", "energy_meV_per_magnetic_atom": 1.2}, {"order": "spins opposed in all of the Np–Np pairs at 4.08 Å, none at 5.77 Å and all at 6.92 Å", "energy_meV_per_magnetic_atom": 2.4}]}, "structure": {"cell": {"a": 4.078, "c": 6.921}, "sites": [["La", "1a", 0, 0, 0], ["Np", "1b", 0.5, 0.5, 0.353], ["O", "2c", 0.5, 0, 0.1772], ["Cl", "1a", 0, 0, 0.5407], ["Cl", "1b", 0.5, 0.5, 0.8037]], "relaxed_in": "r²SCAN+U (U = 1 eV on Np)", "starting_structure": "a calculated one from the Open Quantum Materials Database"}, "ground_state": {"method": "r²SCAN+U", "program": "dft", "energy_above_hull_meV_per_atom": 3}, "notes_on_the_results": {"notes": ["By their coarse meshes of k-points, the list's energies can be several meV off.", "The magnetic order is undecided, since the lowest states are too close to rank with confidence. One of them has opposed spins and no net moment, and the values are for another.", "This is the lowest state found from nine collinear starts. The list's distances and energies, per Np, are from rougher runs with fewer k-points, on the structure relaxed from parallel spins. With the full k-points, and relaxed only where that promised a gain, the best other state lies 0.1 meV per Np higher. In the rougher runs, an opposed order at +2.5 meV per Np has a gap in r²SCAN+U that is 0.19 eV wider than parallel spins'. The list leaves out further states, from +1.2 up.", "An order of the f orbitals shifts atoms by up to 0.02 Å, which is averaged out in the structure that is given. Before that averaging, Np has 4 O (1 at 2.34, 2 at 2.38 and 1 at 2.41 Å).", "The electrons with a U may settle in several states, and this is the lowest that a search found in this cell. The orbitals with a U have less symmetry than the starting structure, and the atoms were free to follow."]}}